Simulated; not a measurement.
{"formula": "BaTa2F12", "space_group": "P1", "property": "Bader charges", "method": {"name": "r²SCAN, with Bader's analysis of the density", "program": "our DFT code", "known_error": "In our tests on over 100 crystals, our DFT code's and VASP's mean charges of an element differed by 0.01 e in the median, and by about 0.3 e at most, in perchlorates, where our DFT code's match a calculation with all the electrons."}, "notes": ["Sites are numbered by element in the order of the structure's list, and are given only where an element's atoms differ by 0.05 e or more.", "A Bader charge is not an oxidation state: in a salt it's usually smaller, and in an alloy it also counts how the atoms share the space.", "Our own script averages the atoms' charges, and gives any maximum of the density on a bond between two like atoms of a non-metal or metalloid to those atoms.", "The values leave out spin–orbit coupling.", "The remaining notes are on the crystal's structure and ground state.", "The gap of a halide in r²SCAN is typically 25 to 35% too narrow, by our tests.", "With spin–orbit coupling a gap in r²SCAN is usually too narrow, so it needn't be nearer the real one than the gap without."], "caution": "The crystal's structure or ground state is in some doubt; see the notes after the results.", "values": {"mean_charges_e": {"Ba": 1.8, "Ta": 3.28, "F": -0.7}, "charges_of_unlike_sites_e": {"F1": -0.64, "F2": -0.66, "F3": -0.69, "F4": -0.72, "F5": -0.74, "F6": -0.69, "F7": -0.72, "F8": -0.73, "F9": -0.65, "F10": -0.66, "F11": -0.72, "F12": -0.74}, "mean_basin_volumes_Å3": {"Ba": 24.1, "Ta": 8.7, "F": 15.4}}, "structure": {"cell": {"a": 5.709, "b": 5.693, "c": 8.737, "alpha": 79, "beta": 85.67, "gamma": 62.99}, "sites": [["Ba", "1a", 0, 0, 0], ["Ta", "1a", 0.36, 0.2672, 0.2193], ["Ta", "1a", 0.3335, 0.4611, 0.6353], ["F", "1a", 0.0033, 0.7026, 0.552], ["F", "1a", 0.1276, 0.1259, 0.3004], ["F", "1a", 0.2295, 0.622, 0.2594], ["F", "1a", 0.1741, 0.2533, 0.7581], ["F", "1a", 0.4461, 1.0127, 0.0739], ["F", "1a", 0.2744, 0.6879, 0.7814], ["F", "1a", 0.3807, 0.239, 0.4725], ["F", "1a", 0.5485, 0.4077, 0.0588], ["F", "1a", 0.5295, 0.6024, 0.5055], ["F", "1a", 0.7087, 0.0223, 0.2817], ["F", "1a", 0.651, 0.1984, 0.7484], ["F", "1a", 1.0733, 0.4689, 0.0595]], "relaxed_in": "r²SCAN", "starting_structure": "a calculated one from the Open Quantum Materials Database"}, "ground_state": {"method": "r²SCAN", "program": "our DFT code", "energy_above_hull_meV_per_atom": 25, "magnetic_order": "none"}, "notes_on_the_results": {"notes": ["The basins leave out 9% of the cell, where the density is under 0.001 electrons per bohr³.", "The remaining notes are on the crystal's structure and ground state.", "The crystal's relaxation moved far from the starting structure."]}, "run_times": {"this_property": ["Our DFT code, r²SCAN single point with Bader charges (15 atoms, 168 k-points): 15 s on 16 vCPUs (AMD EPYC)."]}}